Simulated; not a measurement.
{"formula": "SrMgCu2Si2", "space_group": "P-3m1", "property": "plasma frequency and Fermi velocity", "method": {"name": "r²SCAN", "program": "The DFT code and BoltzTraP2 26.3.1", "known_error": "In our tests on 28 metals, its plasma frequencies missed the measured ones by 13% in the median and were mostly too high, most of all in the magnets Fe and FeSn, at 1.7 and 2.6 times the measured."}, "notes": ["BoltzTraP2 interpolated the bands from 214 irreducible k-points. The sums over the Fermi surface are at 300 K, without spin–orbit coupling. The plasma frequency is Drude's, unscreened. All electrons are taken to have one mean free path λ, which isn't calculated. Correlations that make electrons heavier are left out."], "values": {"plasma_frequency_eV": 4.74, "rms_fermi_velocity_1e5_m_per_s": 6.36, "resistivity_times_mean_free_path_1e-16_ohm_m2": 14.6, "lowest_plasma_frequency_eV": 4.01, "highest_plasma_frequency_eV": 5.07, "resistivity_times_mean_free_path_along_best_axis_1e-16_ohm_m2": 13.1, "resistivity_times_mean_free_path_along_worst_axis_1e-16_ohm_m2": 18.7}, "structure": {"cell": {"a": 4.161, "c": 7.303}, "sites": [["Sr", "1a", 0, 0, 0], ["Mg", "1b", 0, 0, 0.5], ["Cu", "2d", "1/3", "2/3", 0.3335], ["Si", "2d", "1/3", "2/3", 0.7022]], "relaxed_in": "r²SCAN", "starting_structure": "a calculated one from the Alexandria database"}, "ground_state": {"method": "r²SCAN", "program": "dft", "energy_above_hull_meV_per_atom": 86, "magnetic_order": "none"}, "notes_on_the_results": {"notes": ["The plasma frequency is 5.07 eV in the ab plane and 4.01 along c, with a root mean square of 4.74. On their own k-mesh, these sums have 0.39 states per eV and atom at the Fermi level.", "The resistivity times λ is 13.1 × 10⁻¹⁶ Ω m² in the ab plane and 18.7 along c, with a harmonic mean of 14.6."]}, "run_times": {"this_property": ["r²SCAN single point with band energies, 2 runs (6 atoms, 450 k-points): 24 s (bands at 94 k-points) and 36 s (bands at 214 k-points) on 4 vCPUs (Intel Xeon).", "r²SCAN single point with band energies (6 atoms, 450 k-points, bands at 320 k-points): 12 s on 16 vCPUs (Intel Xeon).", "BoltzTraP2, band interpolation and Boltzmann transport, 2 runs (6 atoms, 5 bands): 8 s (94 irreducible k-points) and 10 s (214 irreducible k-points) on 4 vCPUs (AMD EPYC).", "Together these used 8.4 vCPU-minutes."]}}